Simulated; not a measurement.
{"material": "amorphous SiO₂/largely crystalline HfO₂ with an oxide layer of 75% Ag and 25% Sr", "family": "dipole layers between amorphous silica and largely crystalline hafnia", "design": {"dopant": "Ag", "codopant": "Sr", "share": 25}, "added_cations_1e14_per_cm2": {"Ag": 5.44, "Sr": 1.81}, "method": "Learned potentials made this structure. NEP89 quenched the two films, and PET-MAD relaxed them, and then, with every mass set to 25 u, melted the middle of the stack at 5000 K, held it at 3200 K for 4.5 ps, cooled it to 1400 K in 9 ps and then to 100 K, and relaxed it. r²SCAN at 500 eV (PAW, Γ point, dipole correction) then relaxed it for up to 12 steps, towards 0.12 eV/Å. Atoms tagged 0 stayed where the potentials put them, and those tagged 2 moved as one body. The undoped stacks' and crystalline oxides' values were calculated beforehand in the DFT code, with the same PAW files. A threshold shift is the vacuum step of a blank, which is the same stack with a layer of HfO₂, less this stack's.", "check_against_measurements": "This method missed its check: for six elements, differences between mean shifts were 0.32 V off, where 0.25 was allowed and predicting no change gives 0.44. That supports a large change's direction, and not its size. The other quantities are unchecked. No measured shift was compared for Ag. Measured with Sr alone, in other stacks: the most negative of five caps of unknown dose (Kirsch et al., Applied Physics Letters, 2008), whose shifts were 0.25 to 0.6 V in size (Sivasubramani et al., VLSI Symposium 2007).", "limits": "There is no silicon channel, gate metal or fixed charge, and the layer was put at the interface by hand. The potentials have no explicit long-range electrostatics. PET-MAD's energies favour large dipoles more than r²SCAN's do, so it probably exaggerates differences between layers. The slab's free faces can set its gap. The melt's height is fixed by an assumed volume for each oxide, which the added thickness mostly repeats.", "note": "This is one small glass. Its step scatters from glass to glass by 0.6 to 1.2 V, depending on the layer, so only the mean of many is a prediction. A state's shares are as the DFT code divides it among the atoms, and another division would give other shares.", "zero_of_the_shifts": "The blank only adds HfO₂ to HfO₂, which should shift nothing, yet its vacuum step lies 0.26 ± 0.05 V from that of the stack with no layer, for an unknown cause. So the zero of these shifts is unsure by about that much, and those from the blank were mostly more negative than the measured ones.", "threshold_shift_of_all_cells_V": {"mean": -1.051, "standard_error": 0.075, "cells": 123, "mean_from_the_stack_with_no_layer": -0.787}, "r2SCAN": {"vacuum_step_hafnia_less_silica_eV": 1.011, "slab_gap_eV": 2.397, "highest_filled_state_shares": {"Si": 0.01, "O": 0.39, "Hf": 0.01, "Sr": 0.0, "Ag": 0.58}, "lowest_empty_state_shares": {"Si": 0.03, "O": 0.43, "Hf": 0.04, "Sr": 0.01, "Ag": 0.49}, "threshold_shift_V": -1.407, "largest_force_left_eV_per_angstrom": 0.098, "dopants": {"Ag": {"effective_coordination_number": 2.53, "oxygen_bond_angstrom": 2.245, "share_of_its_oxygens_on_Si": 0.75, "share_of_its_oxygens_on_Hf": 0.42}, "Sr": {"effective_coordination_number": 5.38, "oxygen_bond_angstrom": 2.514, "share_of_its_oxygens_on_Si": 0.83, "share_of_its_oxygens_on_Hf": 0.17}}, "Si_O_Si_bridges": 41, "oxygens_on_one_Si": 14, "O_O_bonds": 0}, "structure_from_the_learned_potentials": {"cell_angstrom": [10.5, 10.5, 30.0], "elements": "Si O O Si Si Si Si O O Si Si O Si O O O O O O Si O O Si O O O O Si O Si O Si O O O O O O Si O O O Si O Si O Si Si O Si O Si Si O O Si O O O O O O O Si O Si O O O O O O O O O O Hf O O O O O O Hf Hf O Hf Hf Hf Hf O Hf O O Hf Hf Hf O O O O O O Hf Hf O O O O O O O Hf O O Hf O O O O O Hf O Hf O O O O O O O Hf O Hf O Hf Hf O O O Hf O Hf Hf O Sr O Sr Ag Ag Ag Ag O Ag O O Ag", "tags": "1110011111001010100011011001101010001010101110000111001010011011011101011112112112111111121112112111212211211121221112212111221212211211211122111111111111111", "positions_angstrom": [[2.053, 8.378, 17.019], [2.867, 3.953, 13.566], [1.162, 10.148, 14.33], [3.596, 3.694, 6.84], [5.059, 10.08, 8.66], [6.521, 4.749, 11.856], [1.424, 1.246, 14.306], [0.047, 9.792, 12.19], [2.336, 6.975, 17.934], [0.489, 8.91, 13.49], [6.963, 6.134, 8.428], [6.933, 4.547, 8.718], [9.228, 9.975, 11.267], [4.485, 0.013, 5.45], [5.156, 4.762, 10.888], [4.47, 0.942, 7.964], [3.876, 7.632, 11.799], [0.477, 1.61, 8.107], [4.698, 9.013, 7.512], [1.615, 8.083, 7.299], [2.074, 6.027, 10.825], [10.24, 5.748, 9.605], [4.222, 6.594, 6.793], [0.829, 4.063, 11.753], [7.589, 3.74, 11.078], [10.227, 4.294, 7.449], [6.672, 10.283, 8.827], [4.655, 9.045, 11.594], [3.638, 9.981, 20.393], [5.058, 1.201, 6.447], [6.294, 4.322, 13.368], [3.952, 9.093, 6.048], [10.0, 0.077, 9.927], [4.401, 7.62, 5.512], [2.312, 8.982, 6.09], [0.42, 6.954, 7.227], [2.849, 1.407, 15.003], [8.428, 6.353, 7.725], [4.424, 3.555, 10.005], [5.656, 6.439, 7.535], [8.665, 8.451, 10.992], [4.059, 3.789, 8.388], [9.893, 3.376, 15.731], [3.229, 2.961, 10.993], [7.117, 3.196, 9.609], [4.502, 2.638, 5.996], [7.608, 0.792, 7.928], [0.862, 3.185, 7.924], [8.03, 2.126, 8.799], [7.29, 7.634, 11.079], [2.604, 8.084, 15.568], [0.945, 4.958, 10.391], [9.959, 5.845, 7.966], [2.048, 3.235, 6.824], [8.139, 0.449, 11.874], [10.395, 0.1, 8.361], [6.807, 7.203, 9.617], [1.39, 3.783, 9.351], [3.802, 5.15, 6.192], [4.444, 9.704, 10.084], [1.599, 1.783, 12.728], [8.996, 0.065, 7.499], [1.491, 7.701, 12.929], [2.261, 7.529, 11.444], [0.916, 9.347, 8.1], [2.19, 3.291, 12.322], [5.662, 2.487, 9.872], [6.217, 8.621, 11.829], [6.688, 1.162, 6.612], [9.766, 8.255, 14.255], [2.917, 7.122, 7.708], [7.234, 6.246, 11.939], [3.915, 2.073, 20.463], [1.53, 3.596, 19.965], [0.155, 5.863, 19.31], [6.93, 0.216, 24.55], [7.724, 3.483, 18.954], [8.282, 0.601, 17.502], [8.86, 5.993, 22.91], [9.372, 7.523, 20.793], [5.982, 9.82, 18.338], [10.124, 3.952, 22.169], [6.742, 6.327, 15.931], [6.46, 8.026, 17.223], [10.041, 1.165, 18.3], [0.258, 2.145, 14.993], [3.722, 2.81, 16.068], [5.758, 5.835, 19.88], [0.366, 2.345, 21.234], [5.458, 5.793, 23.42], [6.821, 8.34, 20.606], [5.768, 2.196, 21.414], [3.726, 5.07, 19.612], [3.771, 9.384, 23.378], [7.348, 10.038, 19.764], [0.033, 5.91, 21.567], [7.797, 7.571, 22.204], [6.148, 3.828, 20.163], [9.67, 2.974, 17.309], [8.438, 3.359, 14.955], [6.843, 4.794, 24.394], [2.329, 3.971, 16.991], [0.563, 7.494, 22.674], [5.69, 9.835, 23.36], [1.955, 4.998, 18.589], [6.259, 9.664, 15.901], [7.604, 2.659, 22.46], [6.49, 5.995, 21.707], [8.209, 8.114, 18.053], [4.596, 4.554, 15.705], [2.182, 2.456, 22.295], [0.051, 4.837, 15.567], [2.935, 0.528, 22.122], [6.256, 7.864, 23.53], [1.4, 1.166, 17.701], [10.063, 7.793, 18.84], [6.834, 3.162, 17.254], [6.576, 0.248, 21.743], [4.816, 4.08, 22.397], [7.428, 5.479, 18.854], [3.704, 6.524, 23.922], [3.113, 3.982, 21.354], [3.985, 7.328, 21.202], [3.346, 8.162, 19.539], [8.739, 9.25, 22.821], [10.083, 0.784, 22.265], [9.471, 9.918, 19.683], [9.095, 2.38, 24.499], [5.077, 7.295, 18.523], [2.031, 5.619, 21.888], [4.651, 1.27, 22.946], [2.94, 0.838, 18.92], [1.301, 8.298, 20.053], [8.372, 0.909, 23.381], [6.758, 1.546, 19.513], [10.437, 9.298, 21.564], [8.497, 4.036, 23.595], [1.367, 0.801, 20.306], [5.675, 2.103, 15.373], [9.396, 2.411, 19.774], [2.654, 7.652, 22.678], [1.649, 9.583, 22.426], [6.33, 1.04, 17.128], [6.499, 4.196, 15.399], [2.978, 9.456, 17.881], [2.106, 0.39, 10.783], [0.47, 8.645, 17.247], [2.206, 5.766, 14.912], [9.018, 6.436, 15.449], [6.285, 7.392, 14.021], [5.822, 0.944, 13.454], [8.419, 1.92, 13.329], [1.867, 8.659, 10.452], [8.13, 9.414, 14.901], [4.341, 1.661, 17.628], [4.132, 10.208, 12.546], [4.112, 9.505, 14.792]]}, "structure_after_r2SCAN": {"cell_angstrom": [10.5, 10.5, 30.0], "elements": "Si O O Si Si Si Si O O Si Si O Si O O O O O O Si O O Si O O O O Si O Si O Si O O O O O O Si O O O Si O Si O Si Si O Si O Si Si O O Si O O O O O O O Si O Si O O O O O O O O O O Hf O O O O O O Hf Hf O Hf Hf Hf Hf O Hf O O Hf Hf Hf O O O O O O Hf Hf O O O O O O O Hf O O Hf O O O O O Hf O Hf O O O O O O O Hf O Hf O Hf Hf O O O Hf O Hf Hf O Sr O Sr Ag Ag Ag Ag O Ag O O Ag", "tags": "1110011111001010100011011001101010001010101110000111001010011011011101011112112112111111121112112111212211211121221112212111221212211211211122111111111111111", "positions_angstrom": [[2.378, 8.314, 16.908], [3.022, 3.943, 13.493], [1.319, 10.122, 14.265], [3.596, 3.694, 6.84], [5.059, 10.08, 8.66], [6.596, 4.746, 11.847], [1.62, 1.212, 14.275], [0.139, 9.776, 12.151], [2.71, 6.893, 17.769], [0.619, 8.893, 13.445], [6.963, 6.134, 8.428], [6.933, 4.547, 8.718], [9.293, 9.954, 11.275], [4.485, 0.013, 5.45], [5.21, 4.751, 10.897], [4.47, 0.942, 7.964], [3.948, 7.61, 11.736], [0.477, 1.61, 8.107], [4.698, 9.013, 7.512], [1.615, 8.083, 7.299], [2.135, 6.016, 10.753], [10.257, 5.747, 9.605], [4.222, 6.594, 6.793], [0.89, 4.081, 11.758], [7.647, 3.738, 11.051], [10.227, 4.294, 7.449], [6.672, 10.283, 8.827], [4.697, 9.04, 11.577], [3.989, 9.894, 20.268], [5.058, 1.201, 6.447], [6.435, 4.319, 13.359], [3.952, 9.093, 6.048], [10.014, 0.076, 9.922], [4.401, 7.62, 5.512], [2.312, 8.982, 6.09], [0.42, 6.954, 7.227], [3.087, 1.358, 14.892], [8.428, 6.353, 7.725], [4.455, 3.565, 10.0], [5.656, 6.439, 7.535], [8.72, 8.439, 10.976], [4.059, 3.789, 8.388], [10.141, 3.364, 15.687], [3.253, 2.963, 10.947], [7.13, 3.198, 9.606], [4.502, 2.638, 5.996], [7.608, 0.792, 7.928], [0.862, 3.185, 7.924], [8.03, 2.126, 8.799], [7.331, 7.646, 11.057], [2.859, 8.064, 15.419], [0.974, 4.963, 10.386], [9.959, 5.845, 7.966], [2.048, 3.235, 6.824], [8.211, 0.418, 11.901], [10.395, 0.1, 8.361], [6.821, 7.219, 9.6], [1.39, 3.783, 9.351], [3.802, 5.15, 6.192], [4.458, 9.7, 10.074], [1.694, 1.787, 12.703], [8.996, 0.065, 7.499], [1.581, 7.684, 12.857], [2.334, 7.511, 11.383], [0.916, 9.347, 8.1], [2.259, 3.297, 12.296], [5.68, 2.485, 9.865], [6.268, 8.645, 11.791], [6.688, 1.162, 6.612], [9.888, 8.237, 14.195], [2.917, 7.122, 7.708], [7.291, 6.252, 11.901], [4.277, 1.983, 20.359], [1.892, 3.502, 19.852], [0.53, 5.801, 19.211], [7.3, 0.144, 24.439], [8.108, 3.425, 18.834], [8.621, 0.562, 17.285], [9.23, 5.92, 22.799], [9.737, 7.455, 20.69], [6.335, 9.772, 18.274], [10.494, 3.88, 22.057], [7.024, 6.318, 15.821], [6.767, 8.018, 17.144], [10.346, 1.087, 18.162], [0.474, 2.09, 15.007], [4.0, 2.724, 15.996], [6.12, 5.748, 19.78], [0.723, 2.272, 21.124], [5.827, 5.72, 23.308], [7.185, 8.266, 20.493], [6.13, 2.14, 21.3], [4.084, 4.996, 19.503], [4.14, 9.311, 23.267], [7.695, 9.972, 19.704], [0.398, 5.843, 21.476], [8.166, 7.498, 22.092], [6.518, 3.758, 20.052], [9.908, 2.979, 17.269], [8.693, 3.377, 14.892], [7.212, 4.721, 24.282], [2.608, 3.884, 16.909], [0.932, 7.421, 22.563], [6.06, 9.762, 23.248], [2.311, 4.928, 18.51], [6.467, 9.671, 15.84], [7.974, 2.586, 22.349], [6.86, 5.925, 21.592], [8.539, 8.049, 17.911], [4.849, 4.506, 15.675], [2.552, 2.383, 22.183], [0.353, 4.795, 15.5], [3.304, 0.455, 22.011], [6.625, 7.79, 23.419], [1.713, 1.091, 17.583], [10.38, 7.716, 18.738], [7.115, 3.146, 17.178], [6.945, 0.176, 21.631], [5.186, 4.007, 22.285], [7.82, 5.409, 18.766], [4.073, 6.451, 23.81], [3.473, 3.905, 21.258], [4.343, 7.25, 21.072], [3.699, 8.086, 19.419], [9.108, 9.177, 22.71], [10.452, 0.712, 22.154], [9.815, 9.843, 19.551], [9.464, 2.307, 24.388], [5.433, 7.222, 18.417], [2.4, 5.546, 21.776], [5.02, 1.197, 22.835], [3.252, 0.756, 18.825], [1.657, 8.226, 19.919], [8.742, 0.836, 23.269], [7.119, 1.483, 19.369], [10.811, 9.235, 21.46], [8.866, 3.963, 23.484], [1.726, 0.716, 20.215], [5.953, 2.077, 15.309], [9.747, 2.296, 19.679], [3.023, 7.579, 22.566], [2.018, 9.51, 22.315], [6.647, 1.024, 17.082], [6.764, 4.224, 15.388], [3.317, 9.389, 17.752], [2.145, 0.37, 10.776], [0.799, 8.564, 17.153], [2.572, 5.694, 14.97], [9.358, 6.391, 15.442], [6.358, 7.401, 13.999], [5.812, 1.023, 13.36], [8.503, 1.841, 13.397], [1.936, 8.632, 10.38], [8.269, 9.433, 14.753], [4.635, 1.61, 17.551], [4.155, 10.201, 12.514], [4.418, 9.503, 14.815]]}, "run_times": ["melt and quench of 2 cells with the learned potential PET-MAD, 64 runs (157 atoms): 2,708 to 5,599 s each on 4 vCPUs (AMD EPYC, Intel Xeon).", "r²SCAN relaxation, 125 runs (157 atoms): 108 to 845 s each on 16 vCPUs (AMD EPYC, Intel Xeon).", "HSE06 single point, 4 runs (157 atoms): 424 to 968 s each on 16 vCPUs (AMD EPYC, Intel Xeon)."]}